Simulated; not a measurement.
{"formula": "CuBeGaSe3", "space_group": "Cm", "property": "point defect", "of": {"defect": "Al on Be's site"}, "method": {"name": "DD-RSH-CAM supercell at one k-point, with the atoms held where r²SCAN left them after a search in PBEsol, and corrected for its size", "program": "VASP 6.6.1, with our DFT code for the band gap and the permittivities, and pydefect 0.10.1 for the correction", "known_error": "Seventeen donors' levels were 0.19 eV from measured ones on average, but the six deeper than 0.1 eV were 0.4 off and the worst 1.7."}, "notes": ["Charges from +1 to −1 were calculated, in a supercell of 54 atoms whose images lie 11.5 Å apart. There, at one mean-value k-point, away from Γ, VASP relaxed twelve defect structures with PBEsol, and then, with r²SCAN, the best at each charge that the defect held. A relaxation stops, often at its first step in the second functional, once it is predicted to gain under 4 meV more in the first or 8 meV in the second, and that gain is counted. One that runs out of steps may have up to 50 meV left. The size correction (after Kumagai and Oba) uses a static permittivity of 9.7 to 10.3 by axis.", "Only the nearest neighbours are listed, so longer bonds may be left out.", "The remaining notes are on the crystal's structure and ground state.", "r²SCAN puts Cu's and Ag's filled d levels too high, so such a compound's gap is typically 0.6 to 1.1 eV too narrow, and can close."], "caution": "Some of these results are doubtful; see the notes after them.", "values": {"host_band_gap_eV": 2.34, "stable_charges": [1, -1], "further_charges_may_be_stable": true, "transition_levels": [{"charges": "+1/-1", "above_valence_band_eV": 2.31, "below_conduction_band_eV": 0.03}]}, "structure": {"cell": {"a": 12.736, "b": 3.841, "c": 5.482, "beta": 115.42}, "sites": [["Cu", "2a", 0, 0, 0], ["Be", "2a", 0.3395, 0, 0.3417], ["Ga", "2a", 0.6694, 0, 0.6829], ["Se", "2a", 0.1771, 0, 0.4139], ["Se", "2a", 0.4933, 0, 0.7338], ["Se", "2a", 0.8373, 0, 0.1153]], "relaxed_in": "r²SCAN", "starting_structure": "a calculated one, made by putting other elements into a structure from the Materials Project or the Crystallography Open Database and relaxing it with the learned potential PET-OMat"}, "ground_state": {"method": "r²SCAN", "program": "our DFT code", "energy_above_hull_meV_per_atom": 27, "magnetic_order": "none"}, "notes_on_the_results": {"notes": ["VASP then ran DD-RSH-CAM on three of the defect's structures and on the perfect cell, with the atoms held. Those are the states that were stable in r²SCAN or might become so, and the hybrid hasn't tested any other charge. The valence-band top is the perfect cell's highest level, moved by r²SCAN's step from its k-point to the true top, and the gap of 2.3 eV is DD-RSH-CAM's by our DFT code. DD-RSH-CAM's share of exact exchange falls from 100% at short range to 13% at long range, which is the inverse of the crystal's electronic permittivity, and is half way between at 0.4 Å. In our tests DD-RSH-CAM gives Cu₂O its measured gap, but makes those of CuCl, CuBr and CuI 0.5 to 0.8 eV too wide.", "As the Fermi level rises through the gap, the defect's charge goes from +1 to −1. (+1/−1) lies 2.31 eV above the valence-band top and 0.03 eV below the conduction-band bottom. It takes more than one electron at once, but there the charge 0 lies 0.00 eV higher by a hydrogen-like estimate, so near that a negative U isn't shown.", "Counting from the valence-band top, the study from r²SCAN's energies, in HSE06's gap of 1.8 eV, has (+1/0) at 1.76 eV. That puts (+1/0) 0.03 eV below HSE06's conduction-band bottom. That study's energy at a charge of 0 isn't plain r²SCAN's, whose self-interaction tends to spread a carrier. The trapped electron's energy is taken from its orbital, as calculated in the same structure without that carrier. Not all of that study's levels are settled.", "At a charge of +1, it has 4 Se at 2.33 to 2.39 Å, where Be had 4 Se at 2.20 to 2.28 Å. At a charge of −1, it has 4 Se at 2.31 to 2.75 Å and 1 Ga at 2.54 Å, where Be had 4 Se at 2.20 to 2.28 Å, and lies 0.6 Å off the site, and one Se atom has moved 0.9 Å off its site.", "No starting structure put a second electron into the first one's distortion, so a state with two may lie lower than any here, which would deepen its level or add one.", "A charge of 0 came out stable in r²SCAN, and here its energy is only an estimate, so the level that skips it may be false.", "The level (+1/−1) lies so near the conduction-band bottom that the charge −1 may not be stable."]}, "run_times": {"this_property": ["Our DFT code, r²SCAN DFPT permittivity and Born charges with their ground state (6 atoms, 192 k-points, 1,296-point k-mesh for the density and further k-points of its own for the field's response): 89 s on 16 vCPUs (AMD EPYC).", "Our DFT code, RPA@r²SCAN dielectric matrix at one q-point with its ground state (6 atoms, 6 k-points, 1,087 empty bands, 150 eV screening cutoff): 31 s on 16 vCPUs (AMD EPYC).", "Our DFT code, DD-RSH-CAM single point (6 atoms, 135 k-points): 72 s on 16 vCPUs (AMD EPYC).", "Our DFT code, DD-RSH-CAM's screened stand-in single point with band energies (6 atoms, 135 k-points, bands at 4 k-points): 1.9 min on 16 vCPUs (AMD EPYC).", "Our DFT code, r²SCAN single point (6 atoms, 72 k-points): 5 s on 4 vCPUs (AMD EPYC 9R45).", "Our DFT code, HSE06 single point with band energies (6 atoms, 135 k-points, bands at 4 k-points): 91 s on 16 vCPUs (AMD EPYC).", "Our DFT code, r²SCAN single point with band energies (6 atoms, 144 k-points, bands at 4 k-points): 9 s on 4 vCPUs (AMD EPYC).", "Our DFT code, r²SCAN DFPT Γ-point phonons, permittivity and Born charges with their ground state (6 atoms, 192 k-points, 1,296-point k-mesh for the density and further k-points of its own for the field's response): 2.0 min on 16 vCPUs (AMD EPYC).", "pydefect, finite-size charge corrections, 18 runs: 2 to 3 s each on 4 vCPUs, summing to 41 s.", "Its runs, timed or not, include those on the perfect crystal, and the semilocal search for the defect's structures."]}}